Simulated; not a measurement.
{"material": "amorphous SiO₂/largely crystalline HfO₂ with an oxide layer of 75% Gd and 25% Ge", "family": "dipole layers between amorphous silica and largely crystalline hafnia", "design": {"dopant": "Ge", "codopant": "Gd", "share": 75}, "added_cations_1e14_per_cm2": {"Gd": 5.44, "Ge": 1.81}, "method": "Learned potentials made this structure. NEP89 quenched the two films, and PET-MAD relaxed them, and then, with every mass set to 25 u, melted the middle of the stack at 5000 K, held it at 3200 K for 4.5 ps, cooled it to 1400 K in 9 ps and then to 100 K, and relaxed it. r²SCAN in VASP at 420 eV (PAW, Γ point, dipole correction) then relaxed it for up to 12 steps, towards 0.12 eV/Å. Atoms tagged 0 stayed where the potentials put them, and those tagged 2 moved as one body. A threshold shift is the vacuum step of a blank, which is the same stack with a layer of HfO₂, less this stack's. The learned potential is poor for open 4f shells, so it melted Y in place of Gd, and only the DFT relaxation tells the two apart. There Gd is trivalent, with its 4f electrons held in the core, so their levels are left out of the gap. Our DFT code has no PAW file of Eu, Gd or Yb with 4f in the core, so VASP calculated these cells. The undoped ones are our DFT code's.", "check_against_measurements": "This method missed its check: for six elements, differences between mean shifts were 0.32 V off, where 0.25 was allowed and predicting no change gives 0.44. That supports a large change's direction, and not its size. The other quantities are unchecked. Measured with Gd alone, in other stacks: about −0.35 V from a cap of unknown dose, though +0.11 V without the gate's silicon overlayer (Caraveo-Frescas et al., Applied Physics Letters, 2012). No measured shift was compared for Ge.", "limits": "There is no silicon channel, gate metal or fixed charge, and the layer was put at the interface by hand. The potentials have no explicit long-range electrostatics. PET-MAD's energies favour large dipoles more than r²SCAN's do, so it probably exaggerates differences between layers. The slab's free faces can set its gap. The melt's height is fixed by an assumed volume for each oxide, which the added thickness mostly repeats.", "note": "This is one small glass. Its step scatters from glass to glass by 0.6 to 1.2 V, depending on the layer, so only the mean of many is a prediction. A state's shares are of its weight inside VASP's PAW spheres, and another division would give other shares.", "zero_of_the_shifts": "The blank only adds HfO₂ to HfO₂, which should shift nothing, yet its vacuum step lies 0.26 ± 0.05 V from that of the stack with no layer, for an unknown cause. So the zero of these shifts is unsure by about that much, and those from the blank were mostly more negative than the measured ones.", "threshold_shift_of_all_cells_V": {"mean": -0.382, "standard_error": 0.074, "cells": 127, "mean_from_the_stack_with_no_layer": -0.122}, "r2SCAN": {"vacuum_step_hafnia_less_silica_eV": -1.446, "slab_gap_eV": 4.121, "highest_filled_state_shares": {"O": 0.97, "Si": 0.01, "Hf": 0.0, "Gd": 0.02, "Ge": 0.0}, "lowest_empty_state_shares": {"O": 0.16, "Si": 0.0, "Hf": 0.83, "Gd": 0.01, "Ge": 0.0}, "threshold_shift_V": -0.176, "largest_force_left_eV_per_angstrom": 0.169, "dopants": {"Gd": {"effective_coordination_number": 4.86, "oxygen_bond_angstrom": 2.258, "share_of_its_oxygens_on_Si": 0.64, "share_of_its_oxygens_on_Hf": 0.27}, "Ge": {"effective_coordination_number": 3.97, "oxygen_bond_angstrom": 1.754, "share_of_its_oxygens_on_Si": 0.25, "share_of_its_oxygens_on_Hf": 0.38}}, "Si_O_Si_bridges": 41, "oxygens_on_one_Si": 15, "O_O_bonds": 0}, "structure_from_the_learned_potentials": {"cell_angstrom": [10.5, 10.5, 29.0], "elements": "O Si O Si O O O Si Si Si Si O O O O O O O Si O O O O O O O O Si Si O O O Si Si Si Si O O O O O Si O Si Si O O Si O O O Si Si Si O O Si O O O O O O O O O O Si Si O O Si O O O O Hf O Hf O Hf O O O O O O O Hf O O O O Hf O Hf Hf Hf Hf Hf O O O O O O O O Hf Hf O O O O O O O O Hf Hf O O Hf O Hf O O Hf O Hf O Hf O O Hf O Hf O Hf Hf O Hf O O Gd Gd Ge O O O Gd Gd O O O O Gd O O O Ge Gd O O O", "tags": "111000110111011110001100110111010010110011110001111000000001000001000001122112111111121221121221221122221211112111222112122222222112112122121122111111111111111111111", "positions_angstrom": [[8.374, 3.674, 11.821], [1.17, 2.87, 14.587], [6.897, 2.582, 9.918], [8.991, 2.382, 6.405], [5.299, 9.043, 7.304], [9.316, 6.219, 5.319], [0.958, 1.661, 13.434], [4.427, 0.574, 13.23], [4.609, 7.704, 7.887], [0.881, 5.521, 10.306], [4.241, 3.109, 11.673], [1.9, 0.371, 10.81], [9.418, 9.768, 7.667], [10.163, 0.347, 11.917], [7.295, 5.294, 9.988], [2.023, 6.767, 10.185], [4.164, 5.348, 9.61], [3.86, 3.095, 8.192], [1.38, 1.75, 6.764], [6.755, 5.609, 5.312], [10.243, 3.64, 14.303], [4.543, 7.829, 9.514], [10.026, 8.776, 5.318], [5.055, 3.831, 6.053], [5.64, 3.965, 11.538], [8.724, 0.732, 9.944], [8.08, 2.36, 7.759], [3.646, 6.714, 10.354], [6.276, 6.052, 14.586], [4.795, 5.345, 14.602], [10.437, 7.407, 7.517], [5.332, 10.197, 12.252], [5.292, 5.45, 5.985], [2.692, 6.386, 6.336], [2.774, 1.07, 9.598], [8.342, 5.941, 8.945], [4.165, 6.973, 11.852], [9.896, 5.737, 9.603], [0.071, 2.704, 6.678], [8.96, 0.892, 5.701], [1.727, 4.293, 9.594], [1.395, 0.216, 12.459], [0.628, 5.458, 11.91], [9.254, 9.969, 10.862], [9.948, 10.167, 6.168], [8.339, 5.241, 7.504], [8.464, 3.611, 5.486], [7.62, 1.464, 9.03], [8.066, 9.148, 11.548], [2.902, 0.156, 13.152], [3.12, 4.186, 11.92], [4.161, 2.634, 6.67], [5.199, 0.071, 7.819], [8.218, 5.172, 5.885], [0.951, 0.298, 6.166], [2.693, 2.35, 5.999], [10.4, 7.28, 5.886], [2.547, 5.174, 7.429], [3.906, 0.121, 8.798], [10.148, 8.933, 9.938], [8.208, 7.57, 8.786], [5.4, 6.366, 7.352], [3.919, 6.022, 5.302], [6.625, 0.3, 8.527], [1.715, 1.569, 8.328], [3.709, 2.13, 10.465], [4.995, 1.237, 6.693], [9.597, 8.398, 8.516], [3.162, 4.442, 8.757], [3.12, 7.67, 7.23], [1.366, 6.71, 5.484], [7.096, 3.886, 10.86], [5.311, 6.058, 19.961], [1.77, 9.591, 23.694], [1.771, 6.093, 23.698], [6.261, 7.622, 14.006], [3.882, 4.362, 19.555], [1.769, 2.59, 23.694], [6.604, 6.148, 18.268], [2.61, 4.399, 17.734], [3.852, 0.796, 19.545], [2.576, 0.776, 17.934], [0.067, 2.589, 19.994], [2.728, 6.029, 19.849], [5.982, 2.506, 16.243], [4.175, 4.343, 21.685], [1.384, 2.362, 16.101], [9.425, 4.349, 21.683], [2.921, 7.842, 23.27], [2.79, 2.612, 19.626], [0.106, 9.524, 19.962], [9.429, 7.841, 21.685], [6.687, 6.332, 16.168], [2.918, 0.841, 23.267], [6.696, 0.844, 21.881], [1.316, 6.066, 18.387], [0.335, 9.591, 22.165], [5.586, 6.093, 22.169], [3.861, 7.815, 19.56], [9.216, 7.868, 19.514], [9.422, 0.848, 21.682], [1.45, 4.343, 21.88], [9.462, 9.595, 23.633], [9.46, 2.595, 23.634], [7.803, 7.918, 17.887], [9.463, 6.093, 23.64], [5.333, 2.778, 20.0], [7.02, 10.201, 16.488], [1.37, 9.514, 18.02], [9.189, 4.321, 19.503], [6.7, 4.344, 21.879], [5.266, 9.553, 20.078], [8.075, 6.16, 19.719], [1.092, 9.294, 16.026], [4.172, 0.842, 21.684], [7.022, 6.092, 23.697], [4.212, 9.594, 23.642], [8.064, 9.753, 19.572], [6.448, 9.54, 18.412], [8.167, 0.843, 23.266], [0.97, 9.214, 13.102], [4.212, 6.09, 23.638], [8.172, 7.842, 23.268], [1.455, 7.842, 21.878], [2.918, 4.34, 23.268], [7.019, 2.595, 23.695], [6.702, 7.841, 21.88], [5.582, 2.594, 22.168], [7.021, 9.591, 23.695], [9.413, 0.806, 19.626], [2.523, 7.708, 17.969], [5.583, 9.592, 22.169], [9.485, 7.812, 14.556], [0.061, 6.064, 20.022], [0.332, 2.593, 22.165], [7.738, 1.205, 14.291], [8.169, 4.343, 23.268], [1.446, 0.842, 21.878], [1.312, 2.499, 18.108], [0.334, 6.094, 22.169], [5.476, 0.858, 18.285], [6.426, 2.771, 18.282], [4.177, 7.848, 21.687], [4.209, 2.592, 23.637], [2.853, 5.738, 13.242], [6.094, 8.354, 11.883], [0.701, 8.367, 14.61], [5.164, 4.429, 17.914], [4.566, 2.183, 12.988], [8.084, 2.294, 19.322], [9.173, 2.078, 13.009], [9.704, 5.645, 13.546], [2.424, 3.898, 14.475], [0.02, 7.697, 18.028], [4.936, 0.387, 14.79], [0.031, 0.793, 18.004], [4.024, 3.785, 15.967], [7.56, 5.398, 13.887], [1.275, 6.702, 14.459], [5.286, 7.894, 18.106], [6.447, 1.011, 15.393], [7.732, 8.261, 15.631], [2.782, 9.549, 19.684], [7.697, 4.384, 18.068], [0.075, 4.342, 18.066]]}, "structure_after_r2SCAN": {"cell_angstrom": [10.5, 10.5, 29.0], "elements": "O Si O Si O O O Si Si Si Si O O O O O O O Si O O O O O O O O Si Si O O O Si Si Si Si O O O O O Si O Si Si O O Si O O O Si Si Si O O Si O O O O O O O O O O Si Si O O Si O O O O Hf O Hf O Hf O O O O O O O Hf O O O O Hf O Hf Hf Hf Hf Hf O O O O O O O O Hf Hf O O O O O O O O Hf Hf O O Hf O Hf O O Hf O Hf O Hf O O Hf O Hf O Hf Hf O Hf O O Gd Gd Ge O O O Gd Gd O O O O Gd O O O Ge Gd O O O", "tags": "111000110111011110001100110111010010110011110001111000000001000001000001122112111111121221121221221122221211112111222112122222222112112122121122111111111111111111111", "positions_angstrom": [[8.356, 3.803, 11.773], [0.976, 2.817, 14.369], [6.924, 2.582, 9.936], [8.991, 2.382, 6.405], [5.299, 9.043, 7.304], [9.316, 6.219, 5.319], [0.848, 1.596, 13.239], [4.302, 0.621, 13.137], [4.609, 7.704, 7.887], [0.852, 5.489, 10.26], [4.139, 3.166, 11.679], [1.843, 0.296, 10.74], [9.418, 9.768, 7.667], [10.109, 0.126, 11.932], [7.234, 5.312, 9.942], [1.974, 6.746, 10.141], [4.163, 5.373, 9.581], [3.86, 3.095, 8.192], [1.38, 1.75, 6.764], [6.755, 5.609, 5.312], [9.994, 3.486, 14.146], [4.514, 7.838, 9.51], [10.026, 8.776, 5.318], [5.055, 3.831, 6.053], [5.601, 3.891, 11.53], [8.738, 0.753, 9.974], [8.08, 2.36, 7.759], [3.594, 6.712, 10.331], [5.981, 6.095, 14.373], [4.518, 5.367, 14.44], [10.437, 7.407, 7.517], [5.213, 10.402, 12.046], [5.292, 5.45, 5.985], [2.692, 6.386, 6.336], [2.749, 1.051, 9.591], [8.342, 5.941, 8.945], [4.055, 7.03, 11.824], [9.873, 5.703, 9.571], [0.071, 2.704, 6.678], [8.96, 0.892, 5.701], [1.708, 4.27, 9.559], [1.331, 0.082, 12.371], [0.55, 5.436, 11.854], [9.191, 9.889, 10.815], [9.948, 10.167, 6.168], [8.339, 5.241, 7.504], [8.464, 3.611, 5.486], [7.62, 1.467, 9.03], [7.927, 9.122, 11.392], [2.807, 0.123, 13.103], [3.105, 4.337, 11.82], [4.161, 2.634, 6.67], [5.199, 0.071, 7.819], [8.218, 5.172, 5.885], [0.951, 0.298, 6.166], [2.693, 2.35, 5.999], [10.4, 7.28, 5.886], [2.547, 5.174, 7.429], [3.906, 0.121, 8.798], [10.147, 8.889, 9.939], [8.208, 7.57, 8.786], [5.4, 6.366, 7.352], [3.919, 6.022, 5.302], [6.625, 0.3, 8.527], [1.715, 1.569, 8.328], [3.611, 2.138, 10.502], [4.995, 1.237, 6.693], [9.597, 8.398, 8.516], [3.162, 4.442, 8.757], [3.12, 7.67, 7.23], [1.366, 6.71, 5.484], [7.042, 3.928, 10.833], [5.016, 5.991, 19.654], [1.463, 9.522, 23.369], [1.464, 6.024, 23.374], [5.983, 7.698, 13.88], [3.596, 4.309, 19.237], [1.461, 2.522, 23.37], [6.332, 6.084, 18.002], [2.34, 4.342, 17.472], [3.584, 0.729, 19.242], [2.293, 0.696, 17.676], [-0.21, 2.526, 19.696], [2.444, 5.977, 19.515], [5.87, 2.468, 15.983], [3.868, 4.274, 21.36], [1.317, 2.305, 15.856], [9.118, 4.28, 21.359], [2.614, 7.773, 22.945], [2.52, 2.549, 19.326], [-0.174, 9.467, 19.639], [9.121, 7.772, 21.36], [6.487, 6.277, 15.936], [2.61, 0.772, 22.942], [6.389, 0.775, 21.557], [1.04, 6.008, 18.045], [0.028, 9.522, 21.84], [5.279, 6.024, 21.844], [3.567, 7.753, 19.238], [8.936, 7.796, 19.212], [9.115, 0.779, 21.357], [1.143, 4.274, 21.555], [9.154, 9.526, 23.308], [9.152, 2.526, 23.31], [7.506, 7.855, 17.67], [9.156, 6.024, 23.316], [5.04, 2.704, 19.704], [6.936, 10.194, 16.334], [1.083, 9.478, 17.775], [8.928, 4.266, 19.194], [6.393, 4.275, 21.554], [4.977, 9.498, 19.777], [7.805, 6.092, 19.435], [0.699, 9.316, 15.799], [3.864, 0.774, 21.36], [6.715, 6.024, 23.373], [3.905, 9.525, 23.318], [7.792, 9.702, 19.292], [6.175, 9.48, 18.15], [7.86, 0.774, 22.942], [1.064, 8.993, 12.955], [3.905, 6.021, 23.313], [7.864, 7.773, 22.944], [1.148, 7.773, 21.554], [2.611, 4.272, 22.944], [6.712, 2.526, 23.371], [6.395, 7.772, 21.556], [5.275, 2.525, 21.844], [6.714, 9.522, 23.37], [9.128, 0.751, 19.312], [2.221, 7.677, 17.672], [5.276, 9.523, 21.845], [9.25, 7.78, 14.167], [-0.213, 5.992, 19.696], [0.025, 2.524, 21.841], [7.628, 1.089, 14.064], [7.862, 4.274, 22.943], [1.139, 0.773, 21.553], [1.062, 2.447, 17.846], [0.027, 6.025, 21.844], [5.196, 0.799, 17.984], [6.162, 2.715, 18.019], [3.87, 7.779, 21.363], [3.902, 2.523, 23.312], [2.565, 5.89, 13.156], [5.898, 8.467, 11.745], [0.462, 8.268, 14.44], [4.896, 4.339, 17.619], [4.334, 2.273, 13.067], [7.817, 2.232, 19.025], [9.046, 1.961, 12.753], [9.391, 5.495, 13.342], [2.121, 3.944, 14.21], [-0.289, 7.616, 17.713], [4.857, 0.293, 14.644], [-0.24, 0.773, 17.706], [3.781, 3.638, 15.63], [7.214, 5.454, 13.583], [0.982, 6.593, 14.573], [5.006, 7.845, 17.81], [6.364, 0.957, 15.207], [7.585, 8.229, 15.416], [2.51, 9.481, 19.404], [7.416, 4.329, 17.818], [-0.2, 4.266, 17.753]]}, "run_times": ["melt and quench of 2 cells with the learned potential PET-MAD, 64 runs (165 atoms): 3,140 to 6,475 s each on 4 vCPUs (AMD EPYC, Intel Xeon).", "r²SCAN relaxation in VASP, 128 runs (165 atoms): 1,196 to 7,557 s each on 16 vCPUs (AMD EPYC, Intel Xeon).", "HSE06 single point in VASP, 4 runs (165 atoms): 1,632 to 2,377 s each on 16 vCPUs (AMD EPYC)."]}